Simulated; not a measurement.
{"property": "binding of a point defect to a dislocation", "host": "Si", "host_structure": "diamond-cubic", "dislocation": "perfect screw dislocation", "burgers_vector": "1/2⟨110⟩, 3.85 Å long", "line": "⟨110⟩", "form": "glide set, reconstructed with a double period, which in r²SCAN lies 0.08 eV/Å above the lowest form found", "defect": "interstitial F", "series": ["Interstitials at the perfect screw dislocation (glide set) in Si, by defect", "Interstitial F at the dislocations of Si, by dislocation", "Interstitial F at the perfect screw dislocation (glide set) in diamond-cubic elements, by host"], "definition": "The defect's energy in the perfect crystal less that at its best place found at the core, each over the same cell without it, so that a positive value means attraction. The defect is defined by the atoms added and removed, and may take any shape. The main value has the Fermi level at the middle of each method's own gap, and on each side the charge that HSE06 makes stable there, among those found. The cores' own bands keep their filling.", "cell": "A periodic cell of 576 atoms, 15.4 Å long along the line, has two straight dislocations of opposite sign. Each lies 19 Å from the nearest other, and the cell was strained to cancel its mean stress, except along the line. They were begun undissociated, and the cell is too small for widely split partials. One dislocation takes the defect.", "method": "Plane-wave PAW DFT in our DFT code, at 0 K, with no vibrations or spin–orbit coupling. Every run has a cutoff of 330 eV (the middle of its fade, and below the program's default for many elements) and Gaussian smearing of 0.01 eV. r²SCAN relaxed the structures, at its own lattice. The values in HSE06 and a dielectric-dependent r²SCAN hybrid (8.5% exact exchange, which is 1/ε∞ in r²SCAN) are single points on those. Each supercell's energy follows our DFT code's search for lower electronic states, magnetic ones included. The reference is a perfect supercell of 576 atoms with the same length along the line. Forces are under 0.02 eV/Å, at the k-point (¼, ¼, ¼). Charged cells have Kumagai and Oba's correction, with r²SCAN's static permittivity (a mean of 11.7), and the two cells are aligned by the potential at the atoms farthest from the cores. A charge counts only where our own test finds its carriers bound to the defect, and not spread through the cell or along a core. A carrier that only a hybrid's own relaxation would trap is missed.", "search": "At the core the learned potential PET-MAD made 96 relaxations, from unlike hollows and other places and from random leaps. At each charge of the main search another learned potential relaxed 76 starts. DFT relaxed 12 structures: the lowest of those, and at other charges its own lowest. The perfect crystal was searched likewise, with 7 in DFT.", "known_errors": "This kind of calculation missed its small check against measurements. In Si, r²SCAN binds neutral O 44% and neutral B 90% more strongly than measured, and neutral Au 53% more weakly, though measurements average over sites. A weaker check of sites, mostly against images of nitride alloys, passed with 9 of 10: in eight cases in GaN, AlN and diamond (four from one experiment) r²SCAN puts the solute on the observed side of the core, as its size alone would, and in GaN it picks the dislocation that gathers more Al, but not the one that gathers more Mg. Binding energies in other hosts, and the charge levels, are unchecked. In 15 repeats, a cell with 1.8 times the atoms changed r²SCAN's binding by 0.025 eV (3%) on average, and by up to 0.08 eV (20%) for a charged dopant in GaAs. In 5, a longer line changed it by 0.016 eV (1%) on average. In 29 random cases, two searches from different seeds, one twice as wide and neither with exchanges of atoms, gave main values within 0.05 eV in 25. For a vacancy and an interstitial in SiC they differed by 0.6 and 0.7 eV (19 and 66%). In 6 cases the energy at some charge differed by over 0.1 eV, so the other charges and the levels are less sure. On 67 bindings in 14 semiconductors, r²SCAN in VASP differed by 0.024 eV (2%) on average, and at most by 0.18 eV (43%), for Cu in InP. That leaves out five in which VASP ended in another spin state, and those in which it gave no value. In 58 tests of r²SCAN, PBEsol and RPBE on small cells, these settings gave forces within 0.5% of those at 600 eV with the default cores.", "charge": {"at_the_core": 1, "in_the_perfect_crystal": 1}, "binding_energy_eV": {"r²SCAN": 1.28, "HSE06": 1.26, "dielectric-dependent r²SCAN hybrid": 1.29}, "agreement": "All find attraction. They span 0.03 eV, or 2% of their mean size.", "by_charge": {"+1": {"r²SCAN at the core": "2 Si at 1.86 Å, 0.0 μB", "r²SCAN in the perfect crystal": "2 Si at 1.75 Å, 0.0 μB", "binding_eV": {"r²SCAN": 1.28, "HSE06": 1.26}}, "0": {"r²SCAN at the core": "1 Si at 1.65 Å, 1.0 μB", "r²SCAN in the perfect crystal": "leaves electrons in a band"}, "−1": {"r²SCAN at the core": "1 Si at 1.64 Å, 0.0 μB", "r²SCAN in the perfect crystal": "10 Si at 2.33–2.77 Å, 0.0 μB", "binding_eV": {"r²SCAN": 1.36, "HSE06": 1.29}}, "−3": {"r²SCAN at the core": "leaves electrons in a band", "r²SCAN in the perfect crystal": "leaves electrons in a band"}}, "charge_levels": {"about": "Transitions between the charges that count, in eV above the perfect crystal's valence edge, so with no shallow, hydrogen-like ones. HSE06 has only the charges that r²SCAN makes stable in or near its gap, at the core or in the crystal. The core's are given only within the window in which the clean core stays neutral, as judged by the clean array's bands and by opening a bond to trap two carriers.", "r²SCAN": {"crystal's_gap": 0.77, "in_the_perfect_crystal": {"+1/−1": 0.56}, "window": [0.21, 0.57], "at_the_core": {"+1/0": 0.37}, "binding_eV_with_the_Fermi_level_at_the_window's_ends": [1.28, 1.46]}, "HSE06": {"crystal's_gap": 1.15, "in_the_perfect_crystal": {"+1/−1": 0.83}, "window": [0.22, 0.95], "at_the_core": {"+1/0": 0.7}, "binding_eV_with_the_Fermi_level_at_the_window's_ends": [1.26, 1.29]}}, "structures_in_r²SCAN": {"about": "Of the main states. Atoms are given in Å from the guest, with z along the line, and at the core y normal to {111}. The crystal's nearest neighbours are 2.36 Å apart. An interstitial's clean site is the six nearest atoms of the clean cell. A Löwdin charge depends on its basis, and suits only a comparison of the two places.", "clean_core": {"period_ang": 7.7, "in_7.70_ang_of_line": {"rings_of_3_4_5_or_7_atoms": {"5": 4, "7": 8}, "atoms_without_their_four_usual_neighbours": {}}, "shortest_and_longest_bonds_ang": {"Si–Si": [2.29, 2.52]}, "least_and_greatest_bond_angle_deg": [92, 126]}, "at_the_core": {"ang_from_the_core's_middle": 0.4, "clean_site's_Voronoi_volume_percent_over_the_crystal's": 2.9, "electron's_potential_energy_at_the_clean_site_over_the_far_atoms'_eV": -0.09, "nearest_atoms": "2 Si at 1.86 Å", "host_atoms_that_moved_over_0.3_bonds": 0, "Lowdin_charge_e": -0.42, "moment_added_to_the_cell_muB": 0.0, "charge_correction_eV": 0.07, "atoms": ["F 0.00 0.00 0.00", "Si -0.47 0.38 1.75", "Si -0.53 0.30 -1.76", "Si -0.32 2.68 1.57", "Si -2.62 -0.65 -1.57", "Si 1.19 -0.83 2.78", "Si 1.17 -0.86 -2.78", "Si -0.32 2.59 -2.25", "Si -2.54 -0.62 2.25", "Si 3.14 0.08 -1.70", "Si 1.00 -3.00 1.69", "Si -3.70 0.20 0.31", "Si -1.48 3.40 -0.31", "Si 1.94 3.24 1.01", "Si -2.37 -2.96 -1.01", "Si 3.27 0.12 2.33", "Si 3.07 2.41 -1.05", "Si 1.01 -3.14 -2.33", "Si -1.20 -3.74 1.05"]}, "in_the_perfect_crystal": {"nearest_atoms": "2 Si at 1.75 Å", "host_atoms_that_moved_over_0.3_bonds": 0, "Lowdin_charge_e": -0.41, "moment_added_to_the_cell_muB": 0.0, "charge_correction_eV": 0.07, "atoms": ["F 0.00 0.00 0.00", "Si -0.03 1.75 0.01", "Si -0.03 -1.75 0.01", "Si 2.27 2.10 0.01", "Si 1.12 -2.10 -1.98", "Si 1.12 -2.09 2.00", "Si -1.18 2.09 -1.98", "Si -1.18 2.09 2.00", "Si -2.33 -2.09 0.01", "Si 3.30 -1.19 -1.90", "Si 3.29 1.19 -1.92", "Si 3.30 -1.19 1.92", "Si 3.29 1.19 1.94", "Si -0.02 1.18 -3.83", "Si -0.04 -1.19 -3.83", "Si -0.02 1.18 3.85", "Si -0.04 -1.19 3.85", "Si -3.35 -1.18 -1.92", "Si -3.36 1.19 -1.90", "Si -3.35 -1.18 1.94", "Si -3.36 1.19 1.92"]}}, "run_times": ["r²SCAN relaxation of the host alone in the dipole's cell, with a search for lower electronic states, in our DFT code (576 atoms): 301 s on 32 vCPUs (AMD EPYC).", "a search of a defect's sites and shapes, with the learned potential PET-MAD, 2 runs (576 atoms): 261 to 474 s each on 16 vCPUs (AMD EPYC, Intel Xeon).", "r²SCAN relaxation of the defect in the dipole's cell, with a search for lower electronic states, in our DFT code, 12 runs (577 atoms): 29 to 63 s each on one H100.", "relaxations with a learned potential, and not DFT, 10 runs (577 atoms): 4 to 16 s each on one shared H100.", "r²SCAN relaxation of the host after the guest has left, in the dipole's cell, with a search for lower electronic states, in our DFT code, 2 runs (576 atoms): 29 to 35 s each on one H100.", "HSE06 single point of the defect in the dipole's cell, with a search for lower electronic states, in our DFT code, 3 runs (577 atoms): 48 to 51 s each on one H100.", "HSE06 single point of the host alone in the dipole's cell, with a search for lower electronic states, in our DFT code (576 atoms): 44 s on one H200.", "r²SCAN relaxation of carriers that the clean core traps, in the dipole's cell, with a search for lower electronic states, in our DFT code, 2 runs (576 atoms): 362 to 719 s each on 32 vCPUs (AMD EPYC).", "dielectric-dependent r²SCAN hybrid single point of the defect in the dipole's cell, with a search for lower electronic states, in our DFT code (577 atoms): 61 s on one H100.", "dielectric-dependent r²SCAN hybrid single point of the host alone in the dipole's cell, with a search for lower electronic states, in our DFT code (576 atoms): 59 s on one H200.", "r²SCAN relaxation of the host alone in the perfect supercell, with a search for lower electronic states, in our DFT code (576 atoms): 321 s on 32 vCPUs (AMD EPYC).", "r²SCAN relaxation of the defect in the perfect supercell, with a search for lower electronic states, in our DFT code, 7 runs (577 atoms): 452 to 1,086 s each on 32 vCPUs (AMD EPYC, Intel Xeon).", "HSE06 single point of the defect in the perfect supercell, with a search for lower electronic states, in our DFT code, 2 runs (577 atoms): 45 to 47 s each on one H200.", "HSE06 single point of the host alone in the perfect supercell, with a search for lower electronic states, in our DFT code (576 atoms): 47 s on one H100.", "dielectric-dependent r²SCAN hybrid single point of the defect in the perfect supercell, with a search for lower electronic states, in our DFT code (577 atoms): 61 s on one H100.", "dielectric-dependent r²SCAN hybrid single point of the host alone in the perfect supercell, with a search for lower electronic states, in our DFT code (576 atoms): 56 s on one H200."]}